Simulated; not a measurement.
{"formula": "Cr2Ni9Zn", "space_group": "P4/mmm", "property": "relaxed structure and formation energy", "method": {"name": "r²SCAN", "program": "dft", "known_error": "On magnetic metals in our tests, it missed measured formation enthalpies by 0.08 eV per atom and volumes by 2% on average. Its competing phases and elements may have used any of our builds. Put on one zero, their energies agreed within 0.13 meV per atom in nine of ten, but about one magnetic run in fifty ended in another state."}, "notes": ["A learned potential took the relaxation's first steps, and DFT finished it. No distortion of lower symmetry was looked for, except any that an order of spins or orbitals brings, so the crystal may be unstable against one.", "The hull is built from a list of measured and predicted phases of these elements, in the same method. Most of those were relaxed by a learned potential and then loosely by DFT, which in a few left the potential's cell as it was.", "In our tests the cohesive energies of 22 transition metals missed by 0.4 eV per atom on average, and a compound carries its elements' errors in proportion.", "The states at the Fermi level are averaged over about 0.1 eV.", "A label such as Ni1 counts that element's sites, in the structure's order.", "The formation energy is relative to antiferromagnetic bcc Cr, ferromagnetic fcc Ni and hcp Zn.", "Our list of phases has no other structure of this formula, so none was compared.", "r²SCAN puts the magnetic metals Cr, Fe and Co too low in energy beside many of their compounds, so one that has been made can seem unstable, most of all where that element is among its competing phases. In our tests, the formation energies of CoSb, Co₂P, Zr₂Co, HfCo₂, FeGe, FeSi and Cr₃Si lay about 0.1 to 0.2 eV per atom above measured ones, but those of Pt's alloys with Cr or Fe (CrPt₃, FePt, FePt₃ and Fe₃Pt) lay about as far below.", "r²SCAN can give a metal moments that are too large, or that the real one lacks, and can choose the wrong order."], "caution": "Some of these results are doubtful; see the notes after them.", "structure": {"cell": {"a": 3.521, "c": 10.616}, "sites": [["Cr", "2g", 0, 0, 0.3319], ["Ni", "1c", 0.5, 0.5, 0], ["Ni", "2e", 0, 0.5, 0.5], ["Ni", "2h", 0.5, 0.5, 0.3329], ["Ni", "4i", 0, 0.5, 0.1674], ["Zn", "1a", 0, 0, 0]], "relaxed_in": "r²SCAN", "before_relaxation": {"source": "a calculated one from the Alexandria database", "space_group": "P4/mmm", "cell": {"a": 3.549, "c": 10.677}, "sites": [["Cr", "2g", 0, 0, 0.3311], ["Ni", "1c", 0.5, 0.5, 0], ["Ni", "2e", 0, 0.5, 0.5], ["Ni", "2h", 0.5, 0.5, 0.3351], ["Ni", "4i", 0, 0.5, 0.1716], ["Zn", "1a", 0, 0, 0]]}}, "values": {"formation_energy_eV_per_atom": -0.027, "energy_above_hull_meV_per_atom": 16, "cohesive_energy_eV_per_atom": 4.22, "band_gap_eV": 0.0, "states_at_fermi_level_per_eV_per_atom": 1.06, "unenhanced_sommerfeld_coefficient_mJ_per_K2_per_mol_of_atoms": 2.5, "density_g_per_cm3": 8.8, "volume_Å3_per_atom": 10.97, "magnetic_order": "ferrimagnetic", "kind_of_order_is_decided_in_this_method": false, "net_moment_μB_per_formula_unit": 2.67, "dimensions_of_bonding": 3, "is_polar": false, "nearest_neighbours_Å": {"Cr–Ni": 2.48, "Ni–Ni": 2.49, "Ni–Zn": 2.49}, "neighbours": {"Cr": "12 Ni (4 at 2.48, 4 at 2.49 and 4 at 2.51 Å) [cuboctahedron]", "Ni1": "4 Zn at 2.49 Å and 8 Ni at 2.50 Å [cuboctahedron]", "Ni2": "8 Ni (4 at 2.49 and 4 at 2.50 Å) and 4 Cr at 2.51 Å [cuboctahedron]", "Ni3": "8 Ni (4 at 2.49 and 4 at 2.50 Å) and 4 Cr at 2.49 Å [cuboctahedron]", "Ni4": "2 Cr at 2.48 Å, 8 Ni (6 at 2.49 and 2 at 2.50 Å) and 2 Zn at 2.50 Å [cuboctahedron]", "Zn": "12 Ni (4 at 2.49 and 8 at 2.50 Å) [cuboctahedron]"}, "shortest_distances_of_other_pairs_Å": {"Cr–Cr": 3.52, "Zn–Zn": 3.52, "Cr–Zn": 3.52}, "lowest_mixture_of_other_formulas": [{"formula": "Ni", "share_of_atoms": 0.667}, {"formula": "NiZn", "space_group": "P4/mmm", "share_of_atoms": 0.167, "formation_energy_eV_per_atom": -0.254, "structure_is_from": "the Materials Project"}, {"formula": "Cr", "share_of_atoms": 0.167}], "energy_above_that_mixture_meV_per_atom": 16}, "notes_on_the_results": {"notes": ["The relaxed crystal is itself among the listed phases, one from Alexandria.", "The magnetic order is undecided, since the lowest states are too close to rank with confidence."]}, "run_times": {"relaxation_and_ground_state": ["The learned potential PET-OMat, first guess at the structure, which DFT may not use (12 atoms): 11 s on 4 vCPUs (AMD EPYC).", "r²SCAN single point, 7 runs (12 atoms): from 13 s (324 k-points, light settings) to 51 s (324 k-points, spin-polarised, light settings) on 4 vCPUs (Intel Xeon), summing to 3.9 min.", "r²SCAN single point, 14 runs (spin-polarised): from 16 s (24 atoms, 162 k-points, light settings) to 39 s (24 atoms, 400 k-points) on 16 vCPUs, summing to 6.4 min.", "r²SCAN relaxation, with its SCF unconverged (12 atoms, 288 k-points, spin-polarised, 4 steps): 4.0 min on 16 vCPUs (AMD EPYC).", "r²SCAN relaxation (12 atoms, 288 k-points, spin-polarised, 9 steps): 14 min on 16 vCPUs (AMD EPYC).", "r²SCAN relaxation, 3 runs (spin-polarised): from 17 s (12 atoms, 288 k-points, 6 steps) to 36 s (24 atoms, 144 k-points, 5 steps) on 16 vCPUs, summing to 83 s.", "r²SCAN single point with band energies (12 atoms, 800 k-points, bands at 164 k-points, spin-polarised): 32 s on 16 vCPUs (AMD EPYC).", "Together these used 7.4 vCPU-hours."]}}